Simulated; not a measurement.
{"formula": "K3Ti2Br9", "space_group": "P2_1", "property": "magnetic ground state among collinear orders", "method": {"name": "r²SCAN+U+rVV10 (U = 1.4 eV on Ti)", "program": "dft", "known_error": "On oxides and halides with a U in our tests, it told rightly whether a magnet has a net moment or is an antiferromagnet in 158 of 184, missed measured ordered moments by 0.3 μB on average, and gave an order to 10 of 11 that really have none. Its competing phases and elements may have used one too. Put on one zero, their energies agreed within 0.13 meV per atom in nine of ten, but about one magnetic run in fifty ended in another state."}, "notes": ["The moments are spins alone, and a site's is that within a sphere whose radius is about 0.4 of its atom's shortest bond.", "A label such as Ti2 counts that element's sites, in the structure's order.", "In our tests on five chlorides and bromides, the gap in r²SCAN with a U was up to 1.5 eV too narrow.", "A U can give moments to a compound with one d electron that really has none, as it does the metal SrVO₃, and VO₂, whose ions really pair.", "With a U, an order of the d orbitals can distort a crystal far more than it really does."], "caution": "Some of these results are doubtful; see the notes after them.", "values": {"magnetic_order": "antiferromagnetic", "kind_of_order_is_decided_in_this_method": true, "net_moment_μB_per_formula_unit": 0.0, "site_moments_μB": {"Ti2": [0.85, -0.85], "Ti1": [0.85, -0.85]}, "list_of_orders": [{"order": "spins opposed in all of the Ti1–Ti2 pairs at 3.44 Å, none at 7.15 Å, all at 7.30 Å and all of the Ti2–Ti2 pairs at 7.33 Å", "energy_meV_per_magnetic_atom": -11.6}, {"order": "the ground state's order (spins opposed in all of the Ti1–Ti2 pairs at 3.44 Å, none at 7.15 Å, none at 7.30 Å and none of the Ti2–Ti2 pairs at 7.33 Å)", "energy_meV_per_magnetic_atom": -11.5}, {"order": "spins opposed in all of the Ti1–Ti2 pairs at 3.44 Å, half at 7.15 Å, none at 7.30 Å and none of the Ti2–Ti2 pairs at 7.33 Å", "energy_meV_per_magnetic_atom": -11.4}, {"order": "parallel spins", "energy_meV_per_magnetic_atom": 0}]}, "structure": {"cell": {"a": 7.334, "b": 18.36, "c": 7.378, "beta": 119.69}, "sites": [["K", "2a", 0.0079, 0, 0.0069], ["K", "2a", 0.3249, 0.6886, 0.7046], ["K", "2a", 0.3406, 0.3124, 0.628], ["Ti", "2a", 0.3404, 0.9092, 0.6916], ["Ti", "2a", 0.3459, 0.0923, 0.6537], ["Br", "2a", 0.0192, 0.0033, 0.5577], ["Br", "2a", 0.1185, 0.8333, 0.3768], ["Br", "2a", 0.1311, 0.1601, 0.3114], ["Br", "2a", 0.2258, 0.8419, 0.9197], ["Br", "2a", 0.2276, 0.1713, 0.8505], ["Br", "2a", 0.3222, 0.6596, 0.2524], ["Br", "2a", 0.3278, 0.338, 0.1771], ["Br", "2a", 0.4551, 0.508, 0.0047], ["Br", "2a", 0.4563, 0.9911, 0.4641]], "relaxed_in": "r²SCAN+U+rVV10 (U = 1.4 eV on Ti)", "starting_structure": "a calculated one from the Materials Cloud three-dimensional crystals database, as copied in the data set Massive Atomic Diversity"}, "ground_state": {"method": "r²SCAN+U+rVV10", "program": "dft", "energy_above_hull_meV_per_atom": 0}, "notes_on_the_results": {"notes": ["By their coarse meshes of k-points, the list's energies can be several meV off.", "In a separate calculation of its elastic constants at 0 K, a strain lowered the structure's energy, so it came out mechanically unstable. These values are for it undistorted.", "The crystal's relaxation began in space group P6_3/m with 28 atoms in the primitive cell, and didn't keep that symmetry.", "Spins are opposed in all of the Ti1–Ti2 pairs at 3.38 Å. The spins form (010) layers 3.4 to 5.8 Å apart, two up and two down.", "This is the lowest state found from 18 collinear starts. The list's distances and energies, per Ti, are from rougher runs with fewer k-points, on the structure relaxed from parallel spins. With the two compared states relaxed and with the full k-points, this state lies 13.7 meV per Ti below parallel spins. The order that is lowest in the list has no final run to set against this one, so the pattern of the opposed spins is in doubt. The list leaves out further states, from −11.3 up.", "The electrons with a U may settle in several states, and this is the lowest that a search found in this cell. The orbitals with a U have less symmetry than the starting structure, and the atoms were free to follow. A run that starts from free atoms' orbitals, with high parallel spins, ends instead in a metal. That lies 38 meV per atom above the lowest state that a search of the orbitals finds, with both on a starting guess that a learned potential had relaxed and DFT hadn't."]}}